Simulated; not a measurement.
{"formula": "Nb2MnRu", "space_group": "P4/mmm", "property": "magnetic ground state among collinear orders", "method": {"name": "r²SCAN", "program": "dft", "known_error": "On metals of V to Ni other than oxides and halides in our tests, it told rightly whether a magnet has a net moment or is an antiferromagnet in 82 of 96, made strong magnets' net moments 14% too large on average, and gave moments to 13 of 22 that have no magnetic order. Its competing phases and elements may have used any of our builds. Put on one zero, their energies agreed within 0.13 meV per atom in nine of ten, but about one magnetic run in fifty ended in another state."}, "structure": {"cell": {"a": 3.093, "c": 6.259}, "sites": [["Nb", "2g", 0, 0, 0.2373], ["Mn", "1c", 0.5, 0.5, 0], ["Ru", "1d", 0.5, 0.5, 0.5]], "relaxed_in": "r²SCAN", "starting_structure": "a calculated one from the Alexandria database"}, "values": {"magnetic_order": "none", "kind_of_order_is_decided_in_this_method": true, "net_moment_μB_per_formula_unit": 0.0}, "ground_state": {"method": "r²SCAN", "program": "dft", "energy_above_hull_meV_per_atom": 88}, "notes_on_the_results": {"notes": ["This is the lowest state found from 12 collinear starts. With the two compared states relaxed and with the full k-points, this state lies 42 meV per Mn below parallel spins."]}}